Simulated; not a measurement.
{"formula": "Ca2FeO3Br", "space_group": "P4/nmm", "property": "band gap", "method": {"name": "HSE06, without phonons or spin–orbit coupling", "program": "dft", "known_error": "In our tests on 44 magnetic insulators of 3d metals, HSE06 missed the measured gap, mostly an edge of absorption, by 0.7 eV on average, and was usually too wide."}, "notes": ["Whether the gap is direct is judged in the zone of the magnetic cell, which is twice as large as the crystal's primitive cell and folds its bands.", "Excitations within a partly filled d shell can absorb light far below this gap.", "The remaining notes are on the crystal's structure and ground state.", "r²SCAN+U+rVV10 can choose the wrong magnetic order, or give one to a crystal that really has none."], "values": {"band_gap_eV": 3.89, "gap_type": "indirect, but nearly direct", "least_direct_gap_eV": 3.91, "sizes_of_the_largest_moments_within_atomic_spheres_μB": {"Fe": 3.81, "O": 0.18}}, "structure": {"origin_choice": 2, "cell": {"a": 3.828, "c": 14.702}, "sites": [["Ca", "2c", 0.25, 0.25, 0.0873], ["Ca", "2c", 0.25, 0.25, 0.314], ["Fe", "2c", 0.25, 0.25, 0.8081], ["O", "2c", 0.25, 0.25, 0.9366], ["O", "4f", 0.75, 0.25, 0.2146], ["Br", "2c", 0.25, 0.25, 0.5926]], "relaxed_in": "r²SCAN+U+rVV10 (U = 2.5 eV on Fe)", "starting_structure": "a calculated one from the Materials Cloud three-dimensional crystals database, as copied in the data set Massive Atomic Diversity"}, "ground_state": {"method": "r²SCAN+U+rVV10", "program": "dft", "energy_above_hull_meV_per_atom": 0, "band_gap_eV": 2.83, "magnetic_order": "antiferromagnetic"}, "run_times": {"this_property": ["HSE06 single point with band energies (28 atoms, 18 k-points, bands at 6 k-points, spin-polarised): 83 s on 16 vCPUs (AMD EPYC)."]}}